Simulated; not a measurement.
{"formula": "Sc2(TeO3)3", "space_group": "P2_1/c", "property": "refractive index and optical absorption", "method": {"name": "r²SCAN by independent particles, moved to HSE06's gap, without excitons, local fields, phonons or spin–orbit coupling", "program": "dft", "known_error": "In our tests on 54 crystals with direct gaps over 1.2 eV, it missed the refractive index measured below the gap by 3% on average, while Abbe numbers were about a quarter too high, and absorption near the edge was often only half the measured."}, "notes": ["If p, d or f levels of Te form a band edge, spin–orbit coupling mixes them, which can brighten a weak or forbidden transition, though not one that parity forbids, and can shrink the spread between polarisations.", "Coordinates of k are in the reciprocal axes of the conventional cell.", "The remaining notes are on the crystal's structure and ground state.", "A real form can lie above another if it is made at high pressure or temperature. DFT can also misrank two forms, as r²SCAN puts rutile above anatase, and hcp Co above bcc.", "The gap in r²SCAN is typically 20 to 30% too narrow, by our tests."], "caution": "The crystal's structure or ground state is in some doubt; see the notes after the results.", "structure": {"cell": {"a": 5.261, "b": 24.396, "c": 7.401, "beta": 116.54}, "sites": [["Sc", "4e", 0.1213, 0.16, 0.129], ["Sc", "4e", 0.1653, 0.0291, 0.3643], ["Te", "4e", 0.2211, 0.6164, 0.0203], ["Te", "4e", 0.4445, 0.5642, 0.6024], ["Te", "4e", 0.5088, 0.2235, 0.8397], ["O", "4e", 0.0405, 0.5468, 0.9462], ["O", "4e", 0.0584, 0.619, 0.1994], ["O", "4e", 0.1423, 0.7257, 0.4302], ["O", "4e", 0.1855, 0.6158, 0.6121], ["O", "4e", 0.1889, 0.5165, 0.4083], ["O", "4e", 0.3053, 0.184, 0.9486], ["O", "4e", 0.4162, 0.0908, 0.2916], ["O", "4e", 0.421, 0.2034, 0.3708], ["O", "4e", 0.4651, 0.5277, 0.8363]], "relaxed_in": "r²SCAN", "starting_structure": "a measured one from the Crystallography Open Database"}, "values": {"refractive_index_at_long_wavelengths": 2.0, "electronic_permittivity": 3.99, "refractive_index_at_589_nm": 2.05, "refractive_index_at_589_nm_by_polarisation": {"at 6° from c": 2.0, "nearly perpendicular to the bc plane": 2.07, "along b": 2.07}, "birefringence_at_long_wavelengths": 0.061, "birefringence_at_589_nm": 0.067, "abbe_number": 28, "onset_of_direct_absorption_at_1_per_μm_eV": 4.76, "onset_above_band_gap_eV": 0.06, "onset_of_direct_absorption_at_10_per_μm_eV": 5.18, "direct_absorption_at_589_nm_per_μm": 0, "efficiency_of_an_ideal_solar_cell_0.5_μm_thick_by_direct_absorption_percent": 0.0}, "ground_state": {"method": "r²SCAN", "program": "dft", "energy_above_hull_meV_per_atom": 7, "magnetic_order": "none"}, "notes_on_the_results": {"notes": ["Every transition is moved up by 0.88 eV, which makes the least direct gap 4.74 eV, as in HSE06. The band gap in HSE06 is 4.70 eV, and without phonons nothing is absorbed between the two.", "The transition across r²SCAN's least direct gap, at the zone-boundary point k = (0.5, 0, 0), is weak: its Kane energy 2|p|²/m is 0.23 eV, as a mean over polarisations. The first transition at that point whose mean Kane energy is 1 eV or more lies 0.85 eV higher.", "Some polarisation reaches 1 per μm at 4.75 eV, and at 4.83 eV all of them do, a spread of 0.08 eV.", "Up to 12 eV, the mean ε₂, smoothed, has a peak of 6.0 at 7.1 eV.", "The onsets share the error of HSE06's gap. In our tests on crystals other than halides to which it gave 4 to 6 eV, HSE06 missed 14 measured band gaps by 0.4 eV on average, nearly always too narrow, and 28 edges of absorption by as much, either way.", "The remaining notes are on the crystal's structure and ground state.", "The crystal lies 7 meV per atom above another structure of this formula, one built by analogy with a form of In₂Te₃O₉, in space group Pnma."]}, "run_times": {"this_property": ["HSE06 single point with band energies (56 atoms, 10 k-points, bands at 4 k-points): 12 min on 32 vCPUs (Intel Xeon).", "r²SCAN single point with independent-particle optics, 2 runs (56 atoms, 20 k-points): 36 s (1 k-point for the optics, 139 empty bands) and 16 min (216 empty bands) on 16 vCPUs (AMD EPYC).", "Together these used 11 vCPU-hours."]}}